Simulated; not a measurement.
{"formula": "La2InBi5", "space_group": "Cmmm", "property": "electric field gradients and quadrupole couplings", "method": {"name": "r²SCAN+rVV10", "program": "dft", "known_error": "In our tests on 74 crystals, 83 quadrupole couplings of various elements lay typically 10% from the measured ones, and within 25% four times in five, though small ones can be far off."}, "notes": ["The gradients are for atoms at rest. Vzz is the tensor's principal value of largest size. A coupling is the size of eQVzz/h, for the isotope's tabulated quadrupole moment Q (Stone, IAEA, INDC(NDS)-0833, 2021, and for Bi arXiv:2503.19488). A site's number counts its element's sites in the structure's order. The gradients are calculated with harder PAW data than usual, which can change the gradients at elements other than Bi by about a tenth.", "Spin–orbit coupling is left out, which can move the gradients at and beside In and Bi. In our tests it moved some heavy elements' by next to nothing, and Bi's in Bi₂Se₃ by over half."], "caution": "Some of these results are doubtful; see the notes after them.", "values": {"sites": {"La": {"Vzz_1e21_V_per_m2": -2.09, "asymmetry": 0.12, "isotope": "139La", "quadrupole_coupling_size_MHz": 10.4, "highest_NQR_line_MHz": 2.23}, "In": {"Vzz_1e21_V_per_m2": 4.39, "asymmetry": 0.67, "isotope": "115In", "quadrupole_coupling_size_MHz": 81.9, "highest_NQR_line_MHz": 13.1}, "Bi1": {"Vzz_1e21_V_per_m2": 65.5, "asymmetry": 0.26, "Vzz_axis": "along a", "isotope": "209Bi", "quadrupole_coupling_size_MHz": 669, "highest_NQR_line_MHz": 111}, "Bi2": {"Vzz_1e21_V_per_m2": 74.0, "asymmetry": 0.07, "Vzz_axis": "along b", "isotope": "209Bi", "quadrupole_coupling_size_MHz": 755, "highest_NQR_line_MHz": 126}, "Bi3": {"Vzz_1e21_V_per_m2": 74.5, "asymmetry": 0.03, "Vzz_axis": "along c", "isotope": "209Bi", "quadrupole_coupling_size_MHz": 761, "highest_NQR_line_MHz": 127}}}, "structure": {"cell": {"a": 9.379, "b": 10.167, "c": 5.068}, "sites": [["La", "4i", 0, 0.2339, 0], ["In", "2c", 0.5, 0, 0.5], ["Bi", "2d", 0, 0, 0.5], ["Bi", "4f", 0.25, 0.25, 0.5], ["Bi", "4g", 0.2694, 0, 0]], "relaxed_in": "r²SCAN+rVV10", "starting_structure": "a calculated one from the Alexandria database"}, "ground_state": {"method": "r²SCAN+rVV10", "program": "dft", "energy_above_hull_meV_per_atom": 43, "magnetic_order": "none"}, "notes_on_the_results": {"notes": ["By Löwdin's projections, Bi1's p orbital along the axis of Vzz holds 0.93 electrons, and the two across it 1.15 each on average; Bi2's p orbital along the axis of Vzz holds 0.91 electrons, and the two across it 1.17 each on average; Bi3's p orbital along the axis of Vzz holds 0.91 electrons, and the two across it 1.17 each on average. These counts move charge from anions to cations, so they compare only between sites with like neighbours, and to about 0.03 electron. In our tests such counts followed large changes of a gradient, but not always those of about 10%.", "At La and In, a coarser mesh of k-points may change the gradient by up to a quarter, or by 0.04 × 10²¹ V/m² where it is small."]}, "run_times": {"this_property": ["r²SCAN+rVV10 single point with electric field gradients, 2 runs (8 atoms, 800 eV cutoff): 49 s (784 k-points) and 72 s (1,600 k-points) on 16 vCPUs (AMD EPYC).", "r²SCAN+rVV10 single point (8 atoms, 360 k-points): 44 s on 4 vCPUs (AMD EPYC).", "Together these used 35 vCPU-minutes."]}}